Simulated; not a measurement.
{"formula": "NaRh6Si4", "space_group": "P-6m2", "property": "plasma frequency and Fermi velocity", "method": {"name": "r²SCAN", "program": "The DFT code and BoltzTraP2 26.3.1", "known_error": "In our tests on 28 metals, its plasma frequencies missed the measured ones by 13% in the median and were mostly too high, most of all in the magnets Fe and FeSn, at 1.7 and 2.6 times the measured."}, "notes": ["BoltzTraP2 interpolated the bands from 140 irreducible k-points. The sums over the Fermi surface are at 300 K, without spin–orbit coupling. The plasma frequency is Drude's, unscreened. All electrons are taken to have one mean free path λ, which isn't calculated. Correlations that make electrons heavier are left out."], "structure": {"cell": {"a": 6.995, "c": 3.681}, "sites": [["Na", "1a", 0, 0, 0], ["Rh", "3j", 0.5337, 0.4663, 0], ["Rh", "3k", 0.197, 0.803, 0.5], ["Si", "1c", "1/3", "2/3", 0], ["Si", "3k", 0.8002, 0.1998, 0.5]], "relaxed_in": "r²SCAN", "starting_structure": "a calculated one, made by putting other elements into a structure from the Materials Project or the Crystallography Open Database and relaxing it with the learned potential PET-OMat"}, "values": {"plasma_frequency_eV": 2.83, "rms_fermi_velocity_1e5_m_per_s": 3.75, "resistivity_times_mean_free_path_1e-16_ohm_m2": 27.0, "lowest_plasma_frequency_eV": 2.53, "highest_plasma_frequency_eV": 3.36, "resistivity_times_mean_free_path_along_best_axis_1e-16_ohm_m2": 20.9, "resistivity_times_mean_free_path_along_worst_axis_1e-16_ohm_m2": 31.6}, "ground_state": {"method": "r²SCAN", "program": "dft", "energy_above_hull_meV_per_atom": 0, "magnetic_order": "none"}, "notes_on_the_results": {"notes": ["The plasma frequency is 2.53 eV in the ab plane and 3.36 along c, with a root mean square of 2.83. On their own k-mesh, these sums have 0.31 states per eV and atom at the Fermi level.", "The resistivity times λ is 31.6 × 10⁻¹⁶ Ω m² in the ab plane and 20.9 along c, with a harmonic mean of 27.0."]}, "run_times": {"this_property": ["r²SCAN single point with band energies (11 atoms, 396 k-points, bands at 56 k-points): 22 s on 4 vCPUs (Intel Xeon).", "r²SCAN single point with band energies, 2 runs (11 atoms, 396 k-points): 13 s (bands at 140 k-points) and 14 s (bands at 320 k-points) on 16 vCPUs (Intel Xeon).", "BoltzTraP2, band interpolation and Boltzmann transport, 2 runs (11 atoms, 5 bands): 5 s (140 irreducible k-points) and 7 s (56 irreducible k-points) on 4 vCPUs (AMD EPYC).", "Together these used 9.5 vCPU-minutes."]}}